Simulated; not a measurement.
{"formula": "Mg4Ag15In", "space_group": "P4/mmm", "property": "electric field gradients and quadrupole couplings", "method": {"name": "r²SCAN", "program": "dft", "known_error": "In our tests on 74 crystals, 83 quadrupole couplings of various elements lay typically 10% from the measured ones, and within 25% four times in five, though small ones can be far off."}, "notes": ["Spin–orbit coupling is left out, which can move the gradients at and beside In. In our tests it moved some heavy elements' by next to nothing, and Bi's in Bi₂Se₃ by over half."], "caution": "Some of these results are doubtful; see the notes after them.", "values": {"sites": null}, "structure": {"cell": {"a": 4.132, "c": 20.677}, "sites": [["Mg", "2g", 0, 0, 0.2025], ["Mg", "2g", 0, 0, 0.4008], ["Ag", "1c", 0.5, 0.5, 0], ["Ag", "2e", 0, 0.5, 0.5], ["Ag", "2h", 0.5, 0.5, 0.2023], ["Ag", "2h", 0.5, 0.5, 0.4008], ["Ag", "4i", 0, 0.5, 0.1032], ["Ag", "4i", 0, 0.5, 0.3017], ["In", "1a", 0, 0, 0]], "relaxed_in": "r²SCAN", "starting_structure": "a calculated one from the Alexandria database"}, "ground_state": {"method": "r²SCAN", "program": "dft", "energy_above_hull_meV_per_atom": 5, "magnetic_order": "none"}, "notes_on_the_results": {"notes": ["The gradients are for atoms at rest. Vzz is the tensor's principal value of largest size, in 10²¹ V/m², and η its asymmetry. C_Q is the size of eQVzz/h, for ¹¹⁵In, which has spin 9/2 and Q = +772 mb (Stone, IAEA, INDC(NDS)-0833, 2021). A site's number counts its element's sites in the structure's order. None is given as a value, since a gradient at In didn't settle.", "The gradient at In didn't settle, since its Vzz of about −1.18 changes by 0.85 on a coarser mesh of k-points.", "Vzz at other sites: Mg1 +0.09, Mg2 +0.01, Ag1 −2.61, Ag2 −3.25, Ag3 −3.21, Ag4 −3.03, Ag5 −2.84, Ag6 −3.35.", "At another element's site that isn't called unsure, a coarser mesh of k-points may change the gradient by up to a quarter, or by 0.04 × 10²¹ V/m² where it is small."]}, "run_times": {"this_property": ["r²SCAN single point with electric field gradients, 2 runs (20 atoms): 13 s (288 k-points) and 21 s (512 k-points) on 16 vCPUs."]}}